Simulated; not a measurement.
{"formula": "La5NiPb3", "space_group": "P6_3/mcm", "property": "phonon spectrum", "method": {"name": "harmonic phonons by finite displacements in r²SCAN", "program": "Our DFT code for the forces and phonopy 4.13 for the interpolation, with our own scripts for the force constants and sums", "known_error": "In our tests of r²SCAN, 11 of 136 crystals with a measured structure had an imaginary mode, and in 7 crystals whose lowest mode was at 20i to 73i cm⁻¹, VASP's lay within 9 cm⁻¹ of it."}, "notes": ["The force constants are from frozen waves at 4 distinct wavevectors, on a superlattice that is at least 14 Å across. The softest waves were calculated again with more k-points.", "The electrons are smeared by 0.15 eV, which weakens any anomaly that comes from the Fermi surface.", "The zone's boundary is listed only where a wave doubles the cell.", "The k-points can move a metal's low modes far: in our tests a denser mesh raised one by half in one metal, and made a large imaginary one real in another.", "The spectrum is that of this magnetic state, and weak moments that the real metal lacks could hide an instability.", "The dispersion's lines are in the reciprocal axes of the conventional cell, and run from Γ up to the wave that doubles the primitive cell. A point with * is interpolated, which is least sure for the lowest branches, and can make a real mode imaginary.", "A negative frequency is an imaginary one.", "The vibrations are calculated without spin–orbit coupling, which can shift them with such heavy atoms."], "caution": "Some of these results are doubtful; see the notes after them.", "structure": {"cell": {"a": 9.609, "c": 7.253}, "sites": [["La", "4d", "1/3", "2/3", 0], ["La", "6g", 0.2369, 0, 0.25], ["Ni", "2b", 0, 0, 0], ["Pb", "6g", 0.5981, 0, 0.25]], "relaxed_in": "r²SCAN", "starting_structure": "a calculated one from the Materials Project"}, "values": {"has_imaginary_modes": true, "most_imaginary_frequency_cm-1": -23, "most_imaginary_at": "M", "highest_frequency_cm-1": 121, "optical_frequencies_at_gamma_cm-1": [-23, -23, 25, 36, 36, 42, 42, 42, 50, 50, 50, 50, 53, 53, 53, 53, 61, 62, 67, 69, 69, 69, 69, 69, 71, 72, 78, 81, 81, 84, 84, 89, 92, 92, 92, 94, 94, 96, 98, 101, 101, 102, 113, 113, 113, 113, 115, 115, 120, 121, 121], "frequencies_at_zone_boundary_cm-1": {"M": [-23, 17, 27, 28, 28, 32, 36, 36, 37, 38, 41, 44, 48, 50, 50, 51, 54, 56, 57, 60, 63, 63, 63, 68, 68, 69, 73, 75, 75, 75, 76, 79, 81, 83, 83, 87, 87, 93, 93, 93, 95, 100, 102, 106, 106, 110, 112, 113, 114, 115, 118, 118, 120, 120], "L": [24, 24, 31, 31, 33, 33, 35, 35, 42, 42, 45, 45, 49, 49, 52, 52, 52, 52, 57, 57, 59, 59, 67, 67, 68, 68, 73, 73, 78, 78, 79, 79, 85, 85, 91, 91, 92, 92, 95, 95, 97, 97, 106, 106, 107, 107, 109, 109, 112, 112, 115, 115, 117, 117], "A": [28, 28, 28, 28, 32, 32, 32, 32, 39, 39, 39, 39, 48, 48, 52, 52, 59, 59, 59, 59, 65, 65, 65, 65, 67, 67, 71, 71, 78, 78, 81, 81, 82, 82, 82, 82, 94, 94, 96, 96, 96, 96, 107, 107, 107, 107, 113, 113, 113, 113, 113, 113, 118, 118]}, "dispersion_cm-1": {"(ζ, 0, 0)": {"ζ = 0": [-23, -23, 0, 0, 0, 25, 36, 36, 42, 42, 42, 49, 49, 50, 50, 53, 53, 53, 53, 61, 62, 67, 69, 69, 69, 69, 69, 71, 72, 78, 81, 81, 84, 84, 89, 92, 92, 92, 94, 94, 96, 98, 101, 101, 102, 113, 113, 113, 113, 115, 115, 120, 121, 121], "ζ = 1/4*": [-23, -9, 16, 16, 22, 33, 34, 36, 39, 45, 46, 46, 47, 48, 48, 51, 52, 55, 56, 57, 60, 64, 65, 68, 69, 69, 71, 74, 77, 79, 81, 81, 82, 83, 88, 88, 91, 92, 92, 94, 95, 98, 101, 102, 105, 111, 112, 114, 115, 115, 116, 118, 121, 121], "ζ = 11/24*": [-23, 17, 26, 27, 29, 31, 36, 37, 38, 38, 42, 44, 48, 50, 50, 51, 54, 56, 57, 60, 60, 63, 66, 68, 69, 69, 72, 75, 75, 76, 77, 79, 81, 82, 84, 87, 87, 93, 93, 93, 95, 100, 102, 105, 106, 110, 112, 113, 114, 115, 117, 118, 120, 120], "ζ = 1/2": [-23, 17, 27, 28, 28, 32, 36, 36, 37, 38, 41, 44, 48, 50, 50, 51, 54, 56, 57, 60, 63, 63, 63, 68, 68, 69, 73, 75, 75, 75, 76, 79, 81, 83, 83, 87, 87, 93, 93, 93, 95, 100, 102, 106, 106, 110, 112, 113, 114, 115, 118, 118, 120, 120]}, "(ζ, ζ, 0)": {"ζ = 0": [-23, -23, 0, 0, 0, 25, 36, 36, 42, 42, 42, 49, 49, 50, 50, 53, 53, 53, 53, 61, 62, 67, 69, 69, 69, 69, 69, 71, 72, 78, 81, 81, 84, 84, 89, 92, 92, 92, 94, 94, 96, 98, 101, 101, 102, 113, 113, 113, 113, 115, 115, 120, 121, 121], "ζ = 1/3*": [-14, 22, 27, 27, 30, 31, 31, 35, 35, 39, 41, 41, 44, 44, 50, 53, 53, 58, 58, 64, 68, 68, 68, 68, 70, 70, 72, 72, 75, 75, 77, 77, 79, 79, 79, 82, 87, 94, 94, 95, 95, 101, 102, 107, 107, 107, 113, 113, 113, 117, 118, 118, 119, 119], "ζ = 1/2": [-23, 17, 27, 28, 28, 32, 36, 36, 37, 38, 41, 44, 48, 50, 50, 51, 54, 56, 57, 60, 63, 63, 63, 68, 68, 69, 73, 75, 75, 75, 76, 79, 81, 83, 83, 87, 87, 93, 93, 93, 95, 100, 102, 106, 106, 110, 112, 113, 114, 115, 118, 118, 120, 120]}, "(0, 0, ζ)": {"ζ = 0": [-23, -23, 0, 0, 0, 25, 36, 36, 42, 42, 42, 49, 49, 50, 50, 53, 53, 53, 53, 61, 62, 67, 69, 69, 69, 69, 69, 71, 72, 78, 81, 81, 84, 84, 89, 92, 92, 92, 94, 94, 96, 98, 101, 101, 102, 113, 113, 113, 113, 115, 115, 120, 121, 121], "ζ = 1/4*": [-4, -4, 20, 20, 29, 33, 33, 37, 37, 39, 43, 43, 46, 48, 48, 56, 56, 57, 57, 59, 63, 67, 67, 69, 69, 69, 69, 70, 74, 78, 79, 79, 84, 84, 89, 89, 90, 93, 93, 97, 99, 99, 99, 99, 106, 112, 112, 112, 112, 113, 113, 119, 119, 120], "ζ = 1/2": [28, 28, 28, 28, 32, 32, 32, 32, 39, 39, 39, 39, 48, 48, 52, 52, 59, 59, 59, 59, 65, 65, 65, 65, 67, 67, 71, 71, 78, 78, 81, 81, 82, 82, 82, 82, 94, 94, 96, 96, 96, 96, 107, 107, 107, 107, 113, 113, 113, 113, 113, 113, 118, 118]}}, "density_of_states": {"bin_width_cm-1": 10, "percent_of_modes": [0, 1, 5, 9, 11, 11, 10, 10, 10, 10, 7, 14, 1], "percent_imaginary": 1.2}, "mean_frequency_cm-1": null, "zero_point_energy_meV_per_atom": null, "vibrational_entropy_J_per_K_mol_atoms": null, "isochoric_heat_capacity_J_per_K_mol_atoms": null}, "ground_state": {"method": "r²SCAN", "program": "our DFT code", "energy_above_hull_meV_per_atom": 42, "magnetic_order": "ferromagnetic", "kind_of_order_is_decided_in_this_method": false}, "notes_on_the_results": {"notes": ["Those differ slightly, which adds to the error of any difference between the runs, and can by itself fail a check.", "There are imaginary modes at 2 of the 4 wavevectors that were calculated. The lowest calculated mode is 23i cm⁻¹ at M. It has 60% of its kinetic energy on La and 38% on Pb. La moves furthest. So in r²SCAN the crystal would distort at 0 K, but that functional can invent such a mode in a magnetic metal. In our test it gave a stable ferromagnet (hcp Co) a mode of about 250i cm⁻¹ in two codes, where PBEsol has a real one at 266 cm⁻¹.", "The sums over the modes don't count as values, since they need every mode to be real. With every imaginary mode, which is 1.2% of all, taken as a real one of the same size, the sums over the zone give a mean frequency of 72 cm⁻¹, a zero-point energy of 13.5 meV per atom, and at 298 K an entropy of 53.9 and a heat capacity of 24.7 J/(K·mol of atoms).", "The forces are those of its calculated ferromagnetic order at 0 K.", "The remaining notes are on the crystal's structure and ground state.", "The magnetic order is undecided, since the lowest states are too close to rank with confidence. DFT often gives a metal weak moments that the real one lacks, so this one's may not be real."]}, "run_times": {"this_property": ["Our DFT code, r²SCAN single point, 2 runs (18 atoms, spin-polarised): 2.7 min (288 k-points) and 8.5 min (480 k-points) on 16 vCPUs (Intel Xeon).", "Our DFT code, r²SCAN single point, 16 runs (18 atoms, spin-polarised): from 17 min to 51 min (both of those: 288 k-points) on 16 vCPUs, summing to 7.9 h.", "Our DFT code, r²SCAN single point, 31 runs (36 atoms, spin-polarised): from 18 min (144 k-points) to 77 min (240 k-points) on 32 vCPUs, summing to 20 h.", "phonopy, phonon spectrum and thermal properties from given force constants (18 atoms): 1 s on 4 vCPUs (AMD EPYC).", "phonopy, phonon density of states from given force constants (18 atoms): 1 s on 4 vCPUs (AMD EPYC).", "phonopy, phonon dispersion from given force constants (18 atoms): 1 s on 4 vCPUs (AMD EPYC).", "Together these used 760 vCPU-hours."]}}